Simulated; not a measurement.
{"material": "amorphous Sb₁₉Ge₁₈Se₅₃.₅Te₉.₄", "family": "chalcogenide glasses", "design": {"Ge": 18, "As": 0, "Sb": 19, "Si": 0, "Ga": 0, "chalcogens": {"Se": 85, "Te": 15}}, "nominal_atomic_percent": {"Sb": 19, "Ge": 18, "Se": 53.55, "Te": 9.45}, "method": "A learned potential (a NEP fitted to r²SCAN-D3) cooled 16 melts of about 400 atoms from 1400 K at 0.5 K/ps in LAMMPS. The melts were cooled under 0.1 GPa, which was then released. The densities and neighbours are the potential's, at 300 K, over the 16 that stayed amorphous. The mean coordination counts an atom's neighbours, which lie within 1.18 times the sum of the covalent radii. The neighbours are counted in the same way. The rest are means over small cells, which the potential quenched faster. r²SCAN-D3 in the DFT code relaxed the atoms without spin, in a cell whose volume the potential had set, and HSE06 was run on the result. A gap lies between a cell's highest filled and lowest empty levels at Γ. The gap without tail states leaves about four orbitals per hundred atoms out of each band. The formation energy is from the elements' crystals, with no correction. The quench is many orders of magnitude faster than any real melt's, and the glass has no hydrogen or pores, so a deposited film may be denser or lighter. This composition may crystallise or unmix when it is really melted. In tests r²SCAN-D3 lowered the potential's resting cells by 20 to 75 meV/atom, so the potential's structures are approximate.", "check_against_measurements": {"summary": "This method's density was compared with 44 bulk chalcogenide glasses. It was 5% low on average and 12% low at worst, and a change between any two was off by 4.4% (root mean square). Between like glasses of one series it did no better than keeping the volume of an atom constant. The error follows the composition, for a reason that is unchecked. Ge–As–Se glasses with at most 25% Ge and at least 60% Se were 6 to 10% too light and GeS₂ 12%, while selenides with 33 to 40% Ge were within 2%, glasses with Ga within about 3%, and tellurides 0 to 5% too light. The number density is the same quantity over the known mean mass, so it has the same errors. No deposited film was compared, and nor was any gap, formation energy or coordination number.", "properties": {"density": {"bar": "met", "least_change_taken_as_resolved": "13%"}, "number density": {"bar": "met", "least_change_taken_as_resolved": "13%"}}}, "density_g_per_cm3": {"mean": 4.698, "standard_error": 0.01}, "atoms_per_nm3": {"mean": 31.241, "standard_error": 0.065}, "mean_coordination": {"mean": 2.635, "standard_error": 0.004}, "formation_energy_ev_per_atom": {"mean": -0.164, "standard_error": 0.002}, "r2scan_gap_ev": {"mean": 1.027, "standard_error": 0.132}, "r2scan_gap_without_tail_states_ev": {"mean": 1.581, "standard_error": 0.03}, "hse06_gap_ev": {"mean": 1.404, "standard_error": 0.146}, "hse06_gap_without_tail_states_ev": {"mean": 2.024, "standard_error": 0.031}, "each_glass_density_g_per_cm3": [4.732, 4.744, 4.679, 4.631, 4.637, 4.718, 4.702, 4.68, 4.687, 4.733, 4.658, 4.763, 4.682, 4.67, 4.732, 4.716], "neighbours": {"Ge": {"Ge": {"number": 0.043, "distance_angstrom": 2.523}, "Sb": {"number": 0.023, "distance_angstrom": 2.762}, "Se": {"number": 3.47, "distance_angstrom": 2.401}, "Te": {"number": 0.414, "distance_angstrom": 2.651}}, "Sb": {"Ge": {"number": 0.021, "distance_angstrom": 2.762}, "Sb": {"number": 0.023, "distance_angstrom": 2.985}, "Se": {"number": 2.54, "distance_angstrom": 2.659}, "Te": {"number": 0.558, "distance_angstrom": 2.911}}, "Se": {"Ge": {"number": 1.167, "distance_angstrom": 2.401}, "Sb": {"number": 0.901, "distance_angstrom": 2.659}, "Se": {"number": 0.001, "distance_angstrom": 2.349}, "Te": {"number": 0.016, "distance_angstrom": 2.625}}, "Te": {"Ge": {"number": 0.788, "distance_angstrom": 2.651}, "Sb": {"number": 1.121, "distance_angstrom": 2.911}, "Se": {"number": 0.089, "distance_angstrom": 2.625}, "Te": {"number": 0.228, "distance_angstrom": 2.8}}}, "small_cells": {"asked": 6, "relaxed": 6, "with_hse06": 6, "whose_relaxation_ended_early": 0, "with_crystalline_order": 0}, "run_times": ["a learned potential's quench at 0.5 K/ps in LAMMPS, 4 melts to a run, 4 runs (400 to 401 atoms): 5,885 to 7,632 s each on 4 vCPUs (AMD EPYC).", "a learned potential's quench of 6 small cells in LAMMPS (83 atoms): 365 s on 4 vCPUs (AMD EPYC).", "r²SCAN-D3 relaxation, 6 runs (78 to 84 atoms): 255 to 559 s each on 16 vCPUs (Intel Xeon).", "r²SCAN-D3 single point, 6 runs (78 to 84 atoms): 10 to 25 s each on 16 vCPUs (AMD EPYC, Intel Xeon).", "HSE06 single point, 6 runs (78 to 84 atoms): 30 to 80 s each on 16 vCPUs (AMD EPYC, Intel Xeon)."]}